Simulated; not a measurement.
{"material": "A free film of tetragonal (P4₂/nmc) ZrO2 with (101) faces, 6 layers of cations thick, at its crystal's own lattice, bare, doped with 1 × (1 Mg for Zr and 1 O vacancy) in the cell", "series": ["A free film of tetragonal (P4₂/nmc) ZrO2 with (101) faces, 6 layers of cations thick, at its crystal's own lattice, bare, doped with 1 × (a dopant's neutral group) in the cell. What changes is the dopant.", "A free film of a compound in the phase tetragonal (P4₂/nmc) with (101) faces, 6 layers of cations thick, at its crystal's own lattice, bare, doped with 1 × (1 Mg for the host's cation and 1 O vacancy) in the cell. What changes is the compound.", "A free film of ZrO2, 6 layers of cations thick, with 4 in each, at its crystal's own lattice, doped with 1 × (1 Mg for Zr and 1 O vacancy) in the cell. What changes is the phase and its face."], "method": "Plane-wave PAW DFT in VASP 6.6.1, with static nuclei and a 600 eV cutoff, on a neutral periodic film of Zr23MgO47 with 14 Å of vacuum and a dipole correction. It was cut from the crystal's r²SCAN+rVV10 structure (indexed on a cell of 3.595, 3.595 and 5.204 Å at 90.0°, 90.0° and 90.0°), with a face of 7.189 × 7.275 Å at 60.4°. Energies are on a 1×2 k-mesh that is shifted off Γ. Levels are on a 2×2 one with Γ, which can miss a band's edge, and so are HSE06's energies, as differences from r²SCAN+rVV10's. One-shot HSE06 is HSE06's energy and levels on r²SCAN+rVV10's orbitals, without self-consistency. There is no vibrational energy, substrate or electrode. The cell has 24 cation sites, 4 in each layer, so the dopants aren't dilute. At each depth the learned potential PET-MAD, with an electrostatic term of ours, searched their sites and surroundings, from the undoped film's r²SCAN+rVV10 structure. The dopants stay in the named layers of cations, or for an anion beside them, and anything that only balances their charge may lie about a layer further. The middle is only 2 layers under a face's, so it isn't the bulk. It is both central layers, which dopants may share, so the sign of the vacuum's step there can depend on which the search took. r²SCAN+rVV10 relaxed the lowest few, with every atom free and steps from PET-MAD, and the other functionals' values are single points on the lowest that keeps the phase, or failing that the lowest. For the solution energy the undoped film takes up 1 cation of rock-salt MgO and gives off 1 cation of monoclinic ZrO2. By our own mark, a doped film keeps its phase if the bonds of the half of its cations that lie furthest from the dopants are, as vectors, within 0.16 Å of the undoped film's on average.", "known_errors": ["r²SCAN+rVV10's segregation energies, against 4 estimated from annealed surfaces (Y in ZrO2 and Al2O3, Ca in MgO and Mg in Al2O3): 143% off on average (our mark is 50%), and 3 are too large in size; 4 of 4 have the right sign. This missed our marks. Their trends across dopants, and the solution energies, are unchecked.", "The crystals' ionisation energies in HSE06, one-shot or self-consistent, against 9 from photoemission on oxides and GaN: 7% off on average (our mark is 10%), and 3 are too large in size; the changes between them are 71% off (mark 50%), and 24 of 27 go the right way. This missed our marks.", "A search with twice the effort, from another seed, found a lower form, by over 0.05 eV a cell, in 3 of 35 of the dopants' depths that keep their phase. The largest gain was 1.05 eV a cell, or 70% of their mean solution energy.", "In PBEsol, Quantum ESPRESSO's energies for each area differ from VASP's by 1.1% on average, in 82 of our bare films.", "On average over the 319 of our bare ZrO2 films that had both, one-shot HSE06 differs from self-consistent HSE06 by 0.2% in the energy for each area, +0.05 eV (+0.6%) in the ionisation energy and +0.12 eV (+2.4%) in the gap.", "A dopant's own empty level may be further off. One-shot gaps are wider than self-consistent ones by 10% in TiO2, 32% in CeO2, and within 5% of them in our other compounds that had both.", "A doped film often has several nearly tied forms, and which is lowest can change the vacuum's step by 1 eV, or as much as its whole size."], "doubts": ["Some of these results are doubtful; see the notes after them."], "thickness_at_the_crystal's_density_nm": 1.77, "segregation_energy_eV_per_Mg": {"about": "The film's energy with the dopants there, over that with them in its middle.", "in the top layer": {"r²SCAN+rVV10": -1.096, "r²SCAN": -1.032, "PBEsol": -0.969, "LDA": -1.067, "one-shot HSE06": -1.045, "methods_agree_on_the_sign": "yes"}, "in the second layer": {"r²SCAN+rVV10": -1.034, "r²SCAN": -1.013, "PBEsol": -0.977, "LDA": -1.038, "one-shot HSE06": -1.027, "methods_agree_on_the_sign": "yes"}}, "about_the_edges": "Against the vacuum beside each face. The film's own edges are its last filled and first empty levels, wherever in the film they lie.", "the_undoped_film's_own_edges_eV": {"r²SCAN+rVV10": {"top": {"ionisation_energy": 7.14, "electron_affinity": 2.93}, "bottom": {"ionisation_energy": 7.14, "electron_affinity": 2.93}, "gap": 4.21}, "one-shot HSE06": {"top": {"ionisation_energy": 7.88, "electron_affinity": 2.45}, "bottom": {"ionisation_energy": 7.88, "electron_affinity": 2.45}, "gap": 5.44}}, "about_the_sites": "Coordinations are Hoppe's effective ones, with their weighted bond lengths, and charges are Bader's. A vacancy's place is the undoped film's O site that is left over when the others are paired with the doped film's anions. Those often move so that two or more sites share the vacancy, and another of them, a few Å away, could then as well have been given.", "with_the_dopants": {"in the top layer": {"search": "PET-MAD relaxed 580 starts, of which 110 left the phase, and r²SCAN+rVV10 relaxed 4. Of PET-MAD's starts, 8 came from the forms that like dopants or hosts take. The others ended +0.00, +0.00 and +0.04 (out of the phase) eV from this one.", "r²SCAN+rVV10_change_in_the_bonds_far_from_them_A": 0.01, "that_change_in_each_layer_from_the_top_A": [0.54, 0.23, 0.06, 0.01, 0.01, 0.01], "solution_energy_eV_per_Mg": {"r²SCAN+rVV10": 0.303, "r²SCAN": 0.188, "PBEsol": 0.149, "LDA": 0.353, "one-shot HSE06": 0.024, "methods_agree_on_the_sign": "too close to tell"}, "change_from_the_undoped_film_in_the_top's_vacuum_over_the_bottom's_eV": {"r²SCAN+rVV10": -0.22, "r²SCAN": -0.21, "PBEsol": -0.24, "LDA": -0.24}, "the_film's_own_edges_eV": {"r²SCAN+rVV10": {"top": {"ionisation_energy": 6.5, "electron_affinity": 2.67}, "bottom": {"ionisation_energy": 6.72, "electron_affinity": 2.89}, "gap": 3.83}, "one-shot HSE06": {"top": {"ionisation_energy": 7.26, "electron_affinity": 2.18}, "bottom": {"ionisation_energy": 7.48, "electron_affinity": 2.4}, "gap": 5.08}}, "r²SCAN+rVV10_sites": [{"what": "Mg", "depth_under_the_top_layer_A": 0.22, "coordination": 4.1, "bond_A": 2.072, "bader_charge_e": 1.72}, {"what": "O vacancy", "depth_under_the_top_layer_A": 0.63, "distances_to_those_before_A": [3.97]}]}, "in the second layer": {"search": "PET-MAD relaxed 614 starts, of which 98 left the phase, and r²SCAN+rVV10 relaxed 3. Of PET-MAD's starts, 11 came from the forms that like dopants or hosts take. The others ended +0.17 and +0.28 eV from this one.", "r²SCAN+rVV10_change_in_the_bonds_far_from_them_A": 0.02, "that_change_in_each_layer_from_the_top_A": [0.52, 0.33, 0.1, 0.02, 0.01, 0.04], "solution_energy_eV_per_Mg": {"r²SCAN+rVV10": 0.366, "r²SCAN": 0.208, "PBEsol": 0.142, "LDA": 0.381, "one-shot HSE06": 0.043, "methods_agree_on_the_sign": "yes"}, "change_from_the_undoped_film_in_the_top's_vacuum_over_the_bottom's_eV": {"r²SCAN+rVV10": -0.96, "r²SCAN": -0.96, "PBEsol": -0.89, "LDA": -0.89}, "the_film's_own_edges_eV": {"r²SCAN+rVV10": {"top": {"ionisation_energy": 6.18, "electron_affinity": 1.93}, "bottom": {"ionisation_energy": 7.14, "electron_affinity": 2.89}, "gap": 4.26}, "one-shot HSE06": {"top": {"ionisation_energy": 6.93, "electron_affinity": 1.44}, "bottom": {"ionisation_energy": 7.89, "electron_affinity": 2.4}, "gap": 5.49}}, "r²SCAN+rVV10_sites": [{"what": "Mg", "depth_under_the_top_layer_A": 2.78, "coordination": 6.0, "bond_A": 2.157, "bader_charge_e": 1.72}, {"what": "O vacancy", "depth_under_the_top_layer_A": 0.59, "distances_to_those_before_A": [4.21]}]}, "in the middle": {"search": "PET-MAD relaxed 605 starts, of which 523 left the phase, and r²SCAN+rVV10 relaxed 4. Of PET-MAD's starts, 10 came from the forms that like dopants or hosts take. The others ended -0.54 (out of the phase), +0.23 and +0.24 eV from this one.", "r²SCAN+rVV10_change_in_the_bonds_far_from_them_A": 0.13, "that_change_in_each_layer_from_the_top_A": [0.04, 0.03, 0.11, 0.35, 0.52, 0.38], "solution_energy_eV_per_Mg": {"r²SCAN+rVV10": 1.399, "r²SCAN": 1.221, "PBEsol": 1.118, "LDA": 1.42, "one-shot HSE06": 1.07, "methods_agree_on_the_sign": "yes"}, "change_from_the_undoped_film_in_the_top's_vacuum_over_the_bottom's_eV": {"r²SCAN+rVV10": 0.35, "r²SCAN": 0.35, "PBEsol": 0.31, "LDA": 0.32}, "the_film's_own_edges_eV": {"r²SCAN+rVV10": {"top": {"ionisation_energy": 7.16, "electron_affinity": 2.95}, "bottom": {"ionisation_energy": 6.81, "electron_affinity": 2.6}, "gap": 4.21}, "one-shot HSE06": {"top": {"ionisation_energy": 7.9, "electron_affinity": 2.46}, "bottom": {"ionisation_energy": 7.55, "electron_affinity": 2.11}, "gap": 5.44}}, "r²SCAN+rVV10_sites": [{"what": "Mg", "depth_under_the_top_layer_A": 8.9, "coordination": 5.9, "bond_A": 2.182, "bader_charge_e": 1.72}, {"what": "O vacancy", "depth_under_the_top_layer_A": 11.13, "distances_to_those_before_A": [4.23]}]}}, "r²SCAN+rVV10_structure_with_the_dopants_in_the_top_layer": {"cell_A": [[7.189, 0.0, 0.0], [3.595, 6.325, 0.0], [0.0, 0.0, 30.5]], "fractional_positions": {"O": "0.6217 0.2633 0.7704; 0.1741 0.1629 0.7601; 0.1579 0.7870 0.7601; 0.5830 0.7755 0.7579; 0.7855 0.9403 0.7180; 0.2991 0.4102 0.7141; 0.7999 0.4100 0.7140; 0.4255 0.6524 0.6769; 0.4600 0.0527 0.6709; 0.9937 0.0555 0.6706; 0.9398 0.6195 0.6677; 0.6088 0.2867 0.6316; 0.1149 0.2793 0.6243; 0.1440 0.7321 0.6157; 0.6262 0.7290 0.6150; 0.7726 0.9576 0.5782; 0.2742 0.9539 0.5731; 0.8080 0.3853 0.5683; 0.3106 0.3891 0.5677; 0.9441 0.6158 0.5289; 0.4456 0.6149 0.5277; 0.4811 0.0511 0.5184; 0.9712 0.0499 0.5182; 0.1121 0.2793 0.4799; 0.6121 0.2788 0.4795; 0.1464 0.7105 0.4704; 0.6473 0.7115 0.4703; 0.2821 0.9402 0.4316; 0.7827 0.9395 0.4312; 0.8143 0.3753 0.4216; 0.3136 0.3752 0.4215; 0.4506 0.6011 0.3826; 0.9507 0.6008 0.3825; 0.4829 0.0390 0.3737; 0.9829 0.0392 0.3737; 0.6211 0.2647 0.3334; 0.1212 0.2647 0.3334; 0.6485 0.7047 0.3251; 0.1475 0.7046 0.3251; 0.2858 0.9268 0.2874; 0.7851 0.9279 0.2872; 0.8216 0.3644 0.2791; 0.3219 0.3640 0.2790; 0.4576 0.5889 0.2364; 0.9573 0.5897 0.2364; 0.9786 0.0366 0.2297; 0.4766 0.0362 0.2296", "Zr": "0.4578 0.5829 0.7428; 0.9424 0.0979 0.7419; 0.4667 0.1009 0.7417; 0.2804 0.4342 0.6480; 0.7929 0.9277 0.6477; 0.7934 0.4309 0.6466; 0.2916 0.9258 0.6396; 0.1239 0.2596 0.5479; 0.6276 0.2495 0.5476; 0.1266 0.7531 0.5473; 0.6249 0.7539 0.5472; 0.4646 0.5758 0.4511; 0.9646 0.5756 0.4506; 0.9624 0.0787 0.4505; 0.4636 0.0787 0.4504; 0.3023 0.9003 0.3549; 0.8022 0.9006 0.3547; 0.8005 0.4063 0.3530; 0.3003 0.4063 0.3529; 0.6447 0.2250 0.2605; 0.1455 0.2229 0.2604; 0.6316 0.7392 0.2566; 0.1314 0.7392 0.2566", "Mg": "0.8992 0.6282 0.7325"}}, "notes_on_the_results": {"doubts": ["The film with the dopants in the middle is only metastable. Another, in which the bonds far from them change by 0.41 Å, lies 0.54 eV a cell lower in r²SCAN+rVV10. No barrier towards the lower film was calculated, so this one may only rest on a shoulder on the way there.", "With the dopants in the middle, the bonds of a face's layer change by 0.38 Å, though the film passes our mark, so the values that count from it include that rearrangement.", "The undoped film may have such a lower form too, whether or not its own record has found one, so this doesn't show that the dopants cause it."]}, "run_times": ["a crystal's r²SCAN+rVV10 relaxation in VASP, with steps from PET-MAD, 2 runs (12 atoms): 274 to 305 s each on 16 vCPUs (AMD EPYC).", "a search of the faces with the learned potential PET-MAD, 2 runs (72 atoms): 197 to 273 s each on 16 vCPUs (Intel Xeon).", "a film's r²SCAN+rVV10 relaxation in VASP, with steps from PET-MAD, 15 runs (71 to 72 atoms): 750 to 2,933 s each on 16 vCPUs (AMD EPYC, Intel Xeon).", "a search of the dopants' sites with the learned potential PET-MAD, 12 runs (71 atoms): 350 to 683 s each on 32 vCPUs (AMD EPYC, Intel Xeon).", "a search of the dopants' sites with the learned potential PET-MAD, 6 runs (71 atoms): 19 to 173 s each on 8 vCPUs (AMD EPYC, Intel Xeon).", "a film's single points in VASP, in r²SCAN+rVV10, r²SCAN, PBEsol and the LDA, with Bader's charges by critic2, 4 runs (71 to 72 atoms): 1,479 to 1,638 s each on 16 vCPUs (AMD EPYC, Intel Xeon).", "a film's one-shot HSE06 single point in VASP, after one in r²SCAN+rVV10, 4 runs (71 to 72 atoms): 1,171 to 1,660 s each on 32 vCPUs (AMD EPYC, Intel Xeon).", "a crystal's single points in VASP, in r²SCAN+rVV10, r²SCAN, PBEsol and the LDA, with Bader's charges by critic2, 2 runs (2 to 12 atoms): 78 to 263 s each on 8 vCPUs (AMD EPYC).", "a crystal's one-shot HSE06 single point in VASP, after one in r²SCAN+rVV10, 3 runs (2 to 12 atoms): 25 to 312 s each on 8 vCPUs (AMD EPYC).", "a crystal's r²SCAN+rVV10 relaxation in VASP, with steps from PET-MAD (2 atoms): 70 s on 8 vCPUs (AMD EPYC).", "a crystal's single points in VASP, in r²SCAN+rVV10, r²SCAN, PBEsol and the LDA, with Bader's charges by critic2 (12 atoms): 179 s on 16 vCPUs (AMD EPYC)."]}